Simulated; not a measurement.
{"formula": "TiAg", "space_group": "P4/nmm", "property": "relaxed structure and ground state", "method": {"name": "rev-vdW-DF2", "program": "VASP 6.6.1", "in_general": "The crystal is relaxed with density functional theory in VASP, a plane-wave PAW code, using rev-vdW-DF2, a nonlocal van der Waals functional, with spin. DFT starts from a learned potential's guess (PET-MAD or PET-OMat) where that lies near the starting structure, and from the starting structure too where the guess goes far. A few collinear magnetic orders are tried wherever a moment survives, and the relaxation keeps the starting symmetry unless such an order lowers it. All this is at 0 K, for perfectly ordered crystals, without zero-point energy, spin–orbit coupling or a Hubbard U. VASP gives the energies, forces and stresses, and our own optimiser moves the atoms and the cell, with the stress corrected for the finite cutoff."}, "structure": {"origin_choice": 2, "cell": {"a": 2.896, "c": 8.115}, "sites": [["Ti", "2c", 0.25, 0.25, 0.1156], ["Ag", "2c", 0.25, 0.25, 0.6287]], "relaxed_in": "rev-vdW-DF2", "starting_structure": "a calculated one from the Materials Project", "before_relaxation": {"space_group": "P4/nmm", "origin_choice": 2, "cell": {"a": 2.904, "c": 8.133}, "sites": [["Ti", "2c", 0.25, 0.25, 0.1165], ["Ag", "2c", 0.25, 0.25, 0.6267]]}}, "values": {"volume_Å3_per_atom": 17.01, "density_g_per_cm3": 7.6, "formation_energy_eV_per_atom": -0.075, "band_gap_eV": 0.0, "magnetic_order": "none"}, "notes_on_the_results": {"notes": ["Relaxed TiAg: space group P4/nmm, 4 atoms in the primitive cell, 17.01 Å³ per atom, 7.60 g/cm³", "Neighbours: Ti has 8 Ti (4 at 2.78 and 4 at 2.90 Å) and 4 Ag at 2.92 Å [cuboctahedron]. Ag has 8 Ag (4 at 2.90 and 4 at 2.92 Å) and 4 Ti at 2.92 Å [cuboctahedron].", "Formation energy: −0.075 eV per atom, from ω-Ti (space group P6/mmm; rev-vdW-DF2 puts this form 11 meV per atom lower than hcp Ti) and fcc Ag (space group Fm-3m).", "Magnetism: no moments. No lower state came from starting with parallel spins.", "Band gap (rev-vdW-DF2): none, so it is a metal. The density of states at the Fermi level, averaged over about 0.1 eV, is 0.41 per eV per atom."]}, "run_times": {"this_calculation": ["VASP, rev-vdW-DF2 single point, 3 runs (4 atoms, light settings): from 30 s (72 k-points, spin-polarised) to 50 s (324 k-points, spin-polarised) on 16 vCPUs (AMD EPYC), summing to 1.9 min.", "The learned potential PET-OMat, finite-difference Hessian to precondition DFT's relaxation, 2 runs (4 atoms): 7 to 12 s each on 4 vCPUs (AMD EPYC).", "VASP, rev-vdW-DF2 relaxation, 2 runs (4 atoms, 5 steps): 2.8 min (294 k-points) and 3.9 min (1,568 k-points) on 16 vCPUs (AMD EPYC).", "VASP, rev-vdW-DF2 single point with band energies (4 atoms, 726 k-points, bands at 164 k-points): 70 s on 16 vCPUs (Intel Xeon).", "Together these used 2.6 vCPU-hours."]}}